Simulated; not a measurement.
{"formula": "Sc6CS5", "space_group": "C2/m", "property": "orbital make-up of the electronic states", "method": {"name": "r²SCAN, with Löwdin's projections of the states", "program": "our DFT code", "known_error": "In our tests on 61 crystals, our DFT code and VASP agreed within 0.05 eV on a centre and 1 point on a share nine times in ten, but another choice of orbitals often changes a share by 10 to 60% of itself, and typically moves a centre by 0.1 eV, or by 0.3 for an early metal's d and 0.7 for a metal's p."}, "notes": ["Our DFT code projects the states on free atoms' orbitals, made orthogonal by Löwdin's method, and our own script averages over energy, so counts and shares are approximate.", "A shell's centre is the mean energy of the middle 80% of its filled states, over all its element's atoms, and its marks are the means around their 10% and 90% points. Its count includes its share of the bonds, so a formally empty shell has one too.", "Energies are from the Fermi level, and states are counted down to −17 eV. A shell may have gaps between its marks, so its centre is a mean and needn't be a level. Weight in a distant band can pull a mark far out, and the centre too.", "Densities of states are of both spins, and are converged to about 5%, except beside narrow peaks and in dips. Those at the Fermi level are averaged over about 0.1 eV, so beside a steep edge they take in its tail.", "The rest of the states lies in shells that aren't named, such as most elements' outer s, or in no orbital, as between the atoms. Most metals' empty p shells aren't projected on, so their neighbours' counts and shares take in part of that weight.", "The d shell of Sc is wide enough to take in part of the neighbours' states, so its weight in the filled states and at the Fermi level can be too high."], "values": {"filled_shells": {"Sc 3d": {"electrons_per_atom": 1.9, "centre_eV": null, "lower_mark_eV": null, "upper_mark_eV": -0.3}, "C 2p": {"electrons_per_atom": 3.5, "centre_eV": -2.97, "lower_mark_eV": -3.9, "upper_mark_eV": -2.8}, "S 3p": {"electrons_per_atom": 4.8, "centre_eV": -5.34, "lower_mark_eV": -6.7, "upper_mark_eV": -4.0}}, "states_at_the_fermi_level_per_eV_per_atom": 0.41, "mean_states_per_eV_per_atom_in_ranges_from_the_fermi_level": {"−1.5 to 0 eV": 0.22, "−0.3 to 0 eV": 0.4, "0 to 0.3 eV": 0.44, "0 to 1.5 eV": 0.67}, "shares_at_the_fermi_level_percent": {"Sc 3d": 88, "S 3p": 5, "C 2p": 1, "the rest": 5}, "states_at_the_fermi_level_per_eV_per_atom_of_its_element": {"Sc 3d": 0.73, "C 2p": 0.043, "S 3p": 0.053}}, "structure": {"cell": {"a": 6.299, "b": 10.903, "c": 6.297, "beta": 109.45}, "sites": [["Sc", "4i", 0.2239, 0, 0.7721], ["Sc", "8j", 0.2254, 0.1501, 0.2264], ["C", "2a", 0, 0, 0], ["S", "2d", 0, 0.5, 0.5], ["S", "4g", 0, 0.3337, 0], ["S", "4h", 0, 0.1717, 0.5]], "relaxed_in": "r²SCAN", "starting_structure": "a calculated one from the Alexandria database"}, "ground_state": {"method": "r²SCAN", "program": "our DFT code", "energy_above_hull_meV_per_atom": 0, "magnetic_order": "none"}, "notes_on_the_results": {"notes": ["Part of Sc 3d lies far down, among the s bands, which pull its lower mark down to −9.8 eV, and can pull its centre too, which comes out at −3.61 eV, so neither is given as a value.", "Within 1.5 eV of the Fermi level the density of states, per eV and atom and averaged over about 0.1 eV, is highest (1.16) at the upper end of that range. Within 1.5 eV of the Fermi level it is lowest (0.052) at the lower end of that range."]}, "run_times": {"this_property": ["Our DFT code, r²SCAN single point with density of states (12 atoms, 294 k-points, 1,859-point k-mesh for the density of states): 46 s on 16 vCPUs (AMD EPYC)."]}}